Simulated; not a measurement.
{"molecule": "MoO2Cl(OiPr)", "what": "The cross section and rate for the ionisation of chloro(isopropoxo)dioxomolybdenum by electrons, with its polarisability, in the gas", "formula": "C3H7ClMoO3", "ligands": {"OiPr": "isopropoxo"}, "about": "Each species is calculated as one molecule in vacuum, in its lowest form found. Molecules are chosen to fill series, and some have never been made.", "series": ["The ions of MoO2ClX, in the gas"], "method": {"structure": "The lowest form found of the neutral, a singlet, from starts that the learned potential OrbMol-v2 proposed. It was relaxed in ωB97X-D3(BJ), in PySCF.", "cross_section": "The binary-encounter-Bethe (BEB) model of Kim and Rudd (Phys. Rev. A 50, 3954), a formula with no fitted constant, on the binding and kinetic energies of Hartree–Fock orbitals from PySCF 2.15.1. Those are in def2-TZVP. The level with the largest share (66%) of the orbital that ωB97X-D3(BJ)'s ion lacks is moved to ωB97M-V's vertical ionisation energy, as is any that lies above that, and the others keep Hartree–Fock's energies, which are often too deep. The rates depend strongly on those levels, so they're rougher than the peak. It's the total over all the ions that a collision gives, but leaves out excitation followed by autoionisation. Orbitals of like energies are listed together. Atoms beyond Ne have that basis uncontracted, and SBKJC core potentials, after Huo and Kim (Chem. Phys. Lett. 319, 576). Ionisation from those cores is left out.", "on_G₀W₀'s_levels": "The same sum, on ωB97X-D3(BJ)'s orbitals in that basis, with their binding energies from PySCF's G₀W₀ (density-fitted, by analytic continuation), and with no level moved. Each estimates a band of the photoelectron spectrum, without spin–orbit coupling, though beyond about 20 eV a real band often breaks up into satellites. Levels that DFT puts deeper than 40 eV only keep DFT's energies, and are marked so. A level's make-up is Löwdin's, in the free atoms' orbitals.", "dipole_and_polarisability": "ωB97M-V without its VV10 term, in PySCF, with all electrons in x2c-TZVPPall and diffuse functions. The polarisability is the electronic part alone, from the dipole in small static fields."}, "checks_against_measurements": ["On 1 measured peak cross section of a transition metal's compound, BEB on Hartree–Fock's levels is off by 0.30 Å² (2.0%), but that is too few to judge. BEB on G₀W₀'s levels is off by 9.7%.", "The rates, and the cross sections away from the peak, aren't checked.", "On 23 measured first photoelectron bands of transition metals' compounds (mostly closed shells), G₀W₀ is off by a mean of 0.25 eV (2.6%) and at most 0.7 eV, which passes the limit of 5% that was set beforehand. Their deeper levels aren't checked.", "On 16 measured polarisabilities (of hydrides, halides, three metallocenes and OsO4), ωB97M-V is off by a mean of 0.31 Å³ (3.6%), which passes the limit of 6% that was set beforehand, as do its trends. It had no case like this one, so this counts as unchecked."], "doubts": ["Some of these results are doubtful; see the notes after them."], "vertical_ionisation_energy_eV": {"ωB97M-V": 11.11, "PBE0-D3(BJ)": 10.8, "r²SCAN-D4": 10.53, "B2GP-PLYP-D3(BJ)": 11.36}, "Hartree–Fock_orbitals_[binding_eV,kinetic_eV,electrons]": [[12.7, 44.3, 2, "moved to the ionisation energy"], [12.9, 39.1, 2], [13.2, 43.0, 4], [13.6, 56.5, 2], [14.0, 41.7, 2], [14.5, 36.5, 2], [14.8, 40.0, 2], [15.1, 44.5, 2], [15.3, 30.8, 2], [15.7, 39.6, 4], [16.3, 42.8, 2], [16.9, 59.0, 2], [17.2, 51.8, 2], [17.7, 41.6, 2], [18.2, 44.4, 2], [19.1, 37.0, 2], [22.7, 41.6, 2], [26.2, 35.2, 2], [29.1, 41.3, 2], [29.8, 16.0, 2], [34.4, 82.8, 4], [37.3, 71.2, 2], [56.0, 50.2, 6], [87.2, 33.1, 2], [306.6, 435.9, 6], [560.8, 794.6, 6]], "BEB_cross_section_Å²": {"12 eV": 0.0746, "15 eV": 0.821, "20 eV": 4.15, "30 eV": 9.85, "50 eV": 15.3, "70 eV": 17.0, "100 eV": 17.2, "200 eV": 14.4, "500 eV": 8.77, "1000 eV": 5.4}, "its_peak": {"eV": 88, "Å²": 17.3}, "BEB_rate_coefficient_for_Maxwellian_electrons_m³_per_s": {"kT = 2 eV": {"value": 1.3e-16, "with_the_methods'_highest_and_lowest_ionisation_energies": [1.3e-16, 1.5e-16]}, "kT = 3 eV": {"value": 1.6e-15, "with_the_methods'_highest_and_lowest_ionisation_energies": [1.6e-15, 1.7e-15]}, "kT = 5 eV": {"value": 1.4e-14, "with_the_methods'_highest_and_lowest_ionisation_energies": [1.4e-14, 1.5e-14]}, "kT = 10 eV": {"value": 9.4e-14, "with_the_methods'_highest_and_lowest_ionisation_energies": [9.4e-14, 9.6e-14]}}, "on_G₀W₀'s_levels": {"G₀W₀_levels_[binding_eV,kinetic_eV,electrons,make-up]": [[11.5, 54.9, 4, "61% O 2p"], [11.6, 49.5, 2, "57% O 2p, 38% Cl 3p"], [12.0, 42.8, 4, "50% Cl 3p, 42% O 2p"], [12.7, 43.6, 2, "46% O 2p, 34% Cl 3p"], [13.5, 35.5, 2, "51% C 2p, 26% H 1s"], [13.6, 39.9, 2, "33% C 2p, 28% O 2p"], [13.6, 46.4, 2, "43% O 2p"], [14.3, 31.8, 2, "38% C 2p, 24% H 1s"], [14.3, 37.6, 2, "34% C 2p"], [14.5, 42.1, 2, "31% C 2p, 28% O 2p"], [14.5, 45.2, 2, "38% O 2p, 27% Mo 4d"], [14.7, 57.8, 2, "52% O 2p, 27% Mo 4d"], [14.9, 51.4, 2, "51% O 2p, 30% Mo 4d"], [15.8, 40.4, 2, "37% C 2p, 35% O 2p"], [16.5, 39.9, 2, "48% C 2p, 22% O 2p"], [17.3, 36.9, 2, "43% C 2p, 28% O 2p"], [20.3, 43.2, 2, "25% C 2s, 24% H 1s"], [23.3, 36.1, 2, "48% C 2s, 32% H 1s"], [24.7, 16.2, 2, "91% Cl 3s"], [25.3, 43.3, 2, "52% C 2s, 21% H 1s"], [28.3, 84.3, 4, "81% O 2s"], [31.2, 70.9, 2, "64% O 2s"], [49.2, 49.9, 6, "94% Mo 4p", "DFT's"], [76.1, 33.2, 2, "95% Mo 4s", "DFT's"], [280.6, 435.5, 6, "99% C 1s", "DFT's"], [524.1, 793.8, 6, "100% O 1s", "DFT's"]], "BEB_cross_section_Å²": {"12 eV": 0.102, "15 eV": 1.69, "20 eV": 6.08, "30 eV": 12.6, "50 eV": 18.5, "70 eV": 20.1, "100 eV": 20.1, "200 eV": 16.6, "500 eV": 10.0, "1000 eV": 6.13}, "its_peak": {"eV": 83, "Å²": 20.3}, "BEB_rate_coefficient_for_Maxwellian_electrons_m³_per_s": {"kT = 2 eV": 2.4e-16, "kT = 3 eV": 2.6e-15, "kT = 5 eV": 2.1e-14, "kT = 10 eV": 1.2e-13}, "agreement": "Its first level, at 11.35 eV, is 2% above ωB97M-V's vertical ionisation energy. Its peak is 18% above that on Hartree–Fock's levels, and its rate at kT = 3 eV is 60% above theirs."}, "in_ωB97M-V": {"dipole_moment_D": 4.03, "mean_polarisability_Å³": 14.7}, "atoms_in_ωB97X-D3(BJ)_Å": "Mo 0.000 0.000 0.000; O 0.256 -0.745 1.468; O -0.325 -1.178 -1.137; Cl -1.768 1.409 0.133; C 1.147 1.564 -2.787; C 2.166 1.139 -1.739; C 2.926 -0.125 -2.108; O 1.508 0.936 -0.468; H 0.586 2.449 -2.448; H 0.436 0.747 -2.994; H 1.654 1.818 -3.730; H 2.875 1.962 -1.552; H 3.497 0.035 -3.036; H 2.228 -0.961 -2.273; H 3.629 -0.401 -1.309", "notes_on_the_results": {"doubts": ["In the reference determinant of B2GP-PLYP-D3(BJ), MoO2Cl(OiPr)⁺ at the neutral's structure is a mixture of spins (⟨S²⟩ is 0.94, against 0.75 for a pure doublet), which makes B2GP-PLYP-D3(BJ) less sure."]}, "run_times": ["ωB97X-D3(BJ) relaxations of a neutral species, with its vibrations, and its single points in four functionals and with spin–orbit coupling, and its ions at that structure, its Hartree–Fock orbitals and its dipole in small fields, in PySCF (15 atoms): 1,538 s on 8 vCPUs (Intel Xeon).", "ωB97X-D3(BJ) single points of a neutral and its cation, with the neutral's Hartree–Fock orbitals and G0W0 levels, in PySCF (15 atoms): 164 s on 8 vCPUs (Intel Xeon)."]}